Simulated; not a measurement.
{"formula": "AgBiCr2O8", "space_group": "I-4", "property": "point defect", "of": {"defect": "Gd on Bi's site"}, "method": {"name": "r²SCAN supercell at one k-point, searched from several starting structures in PBEsol, corrected for its size, and set against HSE06's band edges, with the 4f electrons of Gd held in the core, as many as Gd³⁺ has, but put in the valence for a final correction to the energy", "program": "VASP 6.6.1, with our DFT code for the band edges and the permittivity, and pydefect 0.10.1 for the correction", "known_error": "This sort of defect wasn't checked systematically, but donors' levels deeper than 0.1 eV were 0.4 eV from measured ones on average, and anion vacancies' 0.6 eV; any level at which the 4f shell of Gd gains or loses an electron is missing, and so is any charge that needs one; formation energies were 0.5 eV off for Schottky and Frenkel pairs, nearly all in halides, and a like calculation of neutral oxygen vacancies was 0.8 eV off. The correction for Gd's 4f electrons hasn't been checked against measurement."}, "notes": ["Charges from +2 to −2 were calculated, in a supercell of 60 atoms whose images lie 9.9 Å apart. There, at one mean-value k-point, away from Γ, VASP relaxed 17 defect structures with PBEsol, and then, with r²SCAN, the best at each charge that the defect held. A relaxation stops, often at its first step in the second functional, once it is predicted to gain under 4 meV more in the first or 8 meV in the second, and that gain is counted. One that runs out of steps may have up to 50 meV left. The size correction (after Kumagai and Oba) uses a static permittivity taken as 139 to over 200 by axis. In our DFT code's perturbation theory with r²SCAN a polar vibration is imaginary, at 24i cm⁻¹, so the crystal has no static permittivity of its own, and that vibration is taken as real and very soft.", "The remaining notes are on the crystal's structure and ground state.", "The gap in r²SCAN is typically 20 to 30% too narrow, by our tests.", "With spin–orbit coupling a gap in r²SCAN is usually too narrow, so it needn't be nearer the real one than the gap without."], "caution": "Some of these results are doubtful; see the notes after them.", "values": {"host_band_gap_eV": 2.54, "stable_charges": [0], "further_charges_may_be_stable": true, "transition_levels": [], "formation_energy_with_fermi_level_at_valence_band_top_eV": {"0": 0.09}, "formation_energy_with_fermi_level_in_mid_gap_eV": 0.09, "growth_for_these_energies": {"chemical_potentials_from_elements_at_0_K_eV": {"Gd": -9.24, "Bi": -2.68}, "in_equilibrium_with": ["solid Ag₂CrO₄ from the Materials Project", "solid Bi₆Cr₂O₁₅ from the Materials Project", "solid CrO₂ from the Materials Project", "solid Gd₂Cr₃O₁₂ (structure by analogy)"]}}, "structure": {"cell": {"a": 5.069, "c": 11.626}, "sites": [["Ag", "2a", 0, 0, 0], ["Bi", "2c", 0, 0.5, 0.25], ["Cr", "2b", 0, 0, 0.5], ["Cr", "2d", 0, 0.5, 0.75], ["O", "8g", 0.1232, 0.2398, 0.4201], ["O", "8g", 0.1295, 0.7435, 0.8259]], "relaxed_in": "r²SCAN", "starting_structure": "a measured one from the Crystallography Open Database"}, "ground_state": {"method": "r²SCAN", "program": "our DFT code", "energy_above_hull_meV_per_atom": 0, "magnetic_order": "none"}, "notes_on_the_results": {"notes": ["By its imaginary polar vibration the perfect crystal would distort at 0 K, and these numbers are for the undistorted form.", "Aligned by the mean electrostatic potential, HSE06's valence-band top lies 0.71 eV below r²SCAN's, and its conduction-band bottom 0.32 eV above r²SCAN's, whose gap is 1.52 eV with the supercell's settings. These values leave out spin–orbit coupling, which narrows the ground state's gap by 0.21 eV. Unless it is said below, a deep level stays put while those edges move, so its depth changes by that edge's shift.", "The charges' crossing (+2/0) lies 0.34 eV above the valence-band top.", "At a charge of 0, it has 8 O at 2.41 Å, where Bi had 8 O at 2.45 Å. At a charge of +2, it has 8 O at 2.32 to 2.61 Å, where Bi had 8 O at 2.45 Å, and lies 0.3 Å off the site, and one O atom has moved 1.0 Å off its site, and two O have formed a bond of 1.47 Å. At a charge of +1 the defect has the localised hole. 57% of its orbital is on one Ag, with 6% on one O nearby. The Ag's 8 bonds to O, of 2.50 Å, change by between −0.26 and +0.23 Å. The Ag moves 0.21 Å relative to those neighbours.", "By these energies the crystal can't form from O₂ at 1000 K and 1 bar (−1.10 eV for O), so the growth that needs the least of that gas is taken, whether or not it is the best.", "The following capture's numbers are only for information, and aren't settled, since the energy of one of its two charges isn't. At a charge of +1 the defect can capture an electron from the conduction-band bottom, which frees 2.08 eV. The atoms then move, by 3.3 amu^½ Å in mass-weighted distance, and give 0.56 eV to phonons, so the emission peaks at 1.52 eV. Of that relaxation, 0.27 eV is the correction for the cell's size, mostly for the ions' polarisation beyond it. The motion and its forces are only those within the cell. By the forces that set off that motion, the phonons' mean energy is 54 meV, and so the Huang–Rhys factor is 10. That makes the band 0.41 eV wide at half its height in the cold, and 0.46 eV at 300 K. The two states' parabolas cross 1.0 eV up, which is the classical barrier to capture without light. Any error in HSE06's gap passes into these energies.", "The 4f electrons of Gd are held in the core, so any band edge, level or trapping that they would bring is left out. But the competing phases have those electrons in the valence. So VASP repeated the finished supercell that way at a charge of 0, with the atoms held and seven more unpaired electrons, and likewise the ferromagnetic metal. That moved the formation energy by +0.30 eV at 0, which the energies here include. The change at 0 is taken to hold at charges of +2 and +1 too, where Gd's own state is much the same.", "A hole traps itself beside it by 0.46 eV, and in the perfect crystal by 0.42 eV, so the defect hardly binds it, and the energy and levels at a charge of +1 aren't counted. Whether a charge more positive than 0 is stable isn't known, since that turns on an energy that this method can't give.", "These numbers aren't settled, and are only for information. With the Fermi level at the valence-band top, the formation energy came out at −0.59 eV at a charge of +2 and −0.37 eV at +1. A localised carrier's energy is from an orbital of the distorted cell without it, and moves with its band edge from r²SCAN to HSE06. Counted from the valence-band top, the runs put the level (+2/+1) at 0.21 eV and the level (+1/0) at 0.46 eV.", "An electron that might trap itself beside it wasn't sought. This Gd has no valence electron left to give once the defect's charge is 0, so at +2 the further holes are on the host's atoms. Only the nearest neighbours are listed, so longer bonds may be left out. In such a compound of Bi and Cr, HSE06's gap may be too wide as well as too narrow, and the levels' depths err with it. The edges' error also passes into the formation energies of charged states, and of those with a shallow or localised carrier."]}, "run_times": {"this_property": ["Our DFT code, r²SCAN single point (12 atoms, 75 k-points): 8 s on 4 vCPUs (Intel Xeon).", "Our DFT code, HSE06 single point with band energies (12 atoms, 75 k-points, bands at 5 k-points): 2.1 min on 16 vCPUs (Intel Xeon).", "Our DFT code, r²SCAN single point with band energies (12 atoms, 128 k-points, bands at 4 k-points): 11 s on 4 vCPUs (Intel Xeon).", "Our DFT code, r²SCAN DFPT Γ-point phonons, permittivity and Born charges with their ground state (12 atoms, 128 k-points, further k-points of its own for the field's response): 30 s on 16 vCPUs (AMD EPYC).", "Our DFT code, r²SCAN DFPT Γ-point phonons with their ground state (12 atoms, 432 k-points): 62 s on 16 vCPUs (AMD EPYC).", "pydefect, finite-size charge corrections, 17 runs: 2 to 4 s each on 4 vCPUs (AMD EPYC), summing to 44 s.", "Its runs, timed or not, include those on the perfect crystal, and any on an element, but not those behind its hull of competing phases."]}}